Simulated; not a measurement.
{"formula": "RbKCu2F8", "space_group": "I-4", "property": "effective masses", "method": {"name": "r²SCAN without spin–orbit coupling or phonons, as the bare bands' conductivity masses, averaged over each edge's carriers at 300 K", "program": "The DFT code and BoltzTraP2 26.3.1"}, "notes": ["A carrier's mass is the harmonic mean over directions.", "The distance to the next band is the least at one k-point, among the states within 0.1 eV of the edge.", "A density-of-states mass gives the effective density of states at 300 K, and can lie under the conductivity mass where a band isn't parabolic.", "Spin–orbit coupling splits a degenerate valence top, and can make the holes' density-of-states mass lighter.", "Values are capped at 50 mₑ. A heavier mass is only rough, and the interpolation's noise can make it far too light.", "Coordinates of k are in the reciprocal axes of the conventional cell.", "The remaining notes are on the crystal's structure and ground state.", "In our tests on oxides and fluorides of Cu or Ag that is beyond divalent, the gap in r²SCAN was typically 45 to 65% narrower than HSE06's, which may itself be too wide."], "caution": "Some of these results are doubtful; see the notes after them.", "structure": {"cell": {"a": 5.909, "c": 10.211}, "sites": [["Rb", "2a", 0, 0, 0], ["K", "2c", 0, 0.5, 0.25], ["Cu", "2b", 0, 0, 0.5], ["Cu", "2d", 0, 0.5, 0.75], ["F", "8g", 0.0336, 0.2941, 0.4921], ["F", "8g", 0.0967, 0.7808, 0.7553]], "relaxed_in": "r²SCAN", "starting_structure": "a calculated one from the Alexandria database"}, "values": {"electron_mass_mₑ": 3.8, "electron_masses_by_direction_mₑ": {"in the ab plane": 2.5, "along c": "over 50"}, "electron_density_of_states_mass_mₑ": 7.2, "effective_density_of_conduction_states_at_300_K_per_cm3": 4.8e+20, "conduction_bottom_at": "near k = (0, 0, 0.78)", "distance_to_the_next_conduction_band_eV": 0.0, "hole_mass_mₑ": 48, "hole_masses_by_direction_mₑ": {"in the ab plane": "over 50", "along c": 41}, "hole_density_of_states_mass_mₑ": 41, "effective_density_of_valence_states_at_300_K_per_cm3": 6.5e+21, "valence_top_at": "near k = (0, 0, 0.78)", "distance_to_the_next_valence_band_eV": 0.0}, "ground_state": {"method": "r²SCAN", "program": "dft", "energy_above_hull_meV_per_atom": 64, "magnetic_order": "none"}, "notes_on_the_results": {"notes": ["Electrons, whose edge lies at a point near k = (0, 0, 0.78): 2.53 mₑ in the ab plane and 150 along c, with a harmonic mean of 3.76. Their density-of-states mass, with all bands and valleys, is 7.16 mₑ. At the edge's own wavevector, the next band lies 0.04 eV higher. Among the states within 0.1 eV of the edge, that vertical distance falls to zero.", "Holes, whose edge lies at a point near k = (0, 0, 0.78): 53 mₑ in the ab plane and 41.4 along c, with a harmonic mean of 48.3. Their density-of-states mass, with all bands and valleys, is 40.7 mₑ. Two bands meet at the edge, to within 5 meV.", "HSE06 puts the conduction bottom at zone-boundary point k = (0, 0, 1), so the electrons' masses may differ from these.", "HSE06 puts the valence top at zone-boundary point k = (0, 0, 1), so the holes' masses may differ from these.", "The gap of these bands, 1.81 eV, is well under HSE06's with spin–orbit coupling, 3.88, but HSE06 can overstate the gaps of such compounds, so either may be the nearer."], "on_the_method": {"known_error": "We have no test on bands as narrow as its electrons' and holes', whose masses depend strongly on the functional, and whose real carriers often hop as small polarons."}}, "run_times": {"this_property": ["r²SCAN single point with band energies (12 atoms, 4×4×4 k-mesh, bands at 48 k-points): 31 s on 4 vCPUs (Intel Xeon).", "r²SCAN single point with band energies, 4 runs (12 atoms, 4×4×4 k-mesh): from 11 s (bands at 145 k-points) to 61 s (bands at 320 k-points) on 16 vCPUs (Intel Xeon), summing to 2.1 min.", "BoltzTraP2, band interpolation and Boltzmann transport (12 atoms, 8 bands, 406 irreducible k-points): 6 s on 4 vCPUs (AMD EPYC).", "Together these used 36 vCPU-minutes."]}}